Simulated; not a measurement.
{"formula": "In0.65Sc0.35TaO4", "space_group": "P2/c", "property": "random alloy", "of": {"alloy": "In1-xScxTaO4", "x": 0.35}, "method": {"name": "r²SCAN on a special quasirandom cell of 120 atoms, at 0 K and without the entropy of mixing; the gap is HSE06's without spin–orbit coupling, self-consistent on one k-point, plus what a dense mesh adds in the end members, and with degenerate band edges averaged", "program": "Our DFT code, and icet 4.0 for the arrangement", "known_error": "In our tests on 35 oxides of early transition metals to which it gave over 4 eV, HSE06's gap was always wider than the measured one, mostly an edge of absorption, by 1.0 eV on average; in 15 alloys, mostly of tetrahedral semiconductors, its bowing was 0.2 eV off on average."}, "notes": ["A point with no name holds a band edge of an end member, and in the alloy may lie on a valley's slope.", "The gap with spin–orbit coupling is HSE06's, less the 0.02 eV that the coupling takes from the end members' gaps in r²SCAN, in proportion.", "In our tests two codes' mixing energies differed by up to 1.3 meV per atom, which here would be 0.03 eV in the interaction parameter.", "The distances are means over each shared site's 6 nearest atoms.", "Coordinates of k are in the reciprocal axes of the conventional cell."], "values": {"band_gap_eV": 5.44, "band_gap_with_spin_orbit_eV": 5.42, "gap_type": "indirect", "valence_top_at": "near k = (0.33, 0, −0.26)", "conduction_bottom_at": "near k = (0.13, 0, 0.45)", "least_direct_gap_eV": 5.72, "gaps_to_the_conduction_edge_at_other_points_eV": {"near k = (0.12, 0, −0.36)": 5.61, "zone-boundary point k = (0, 0.5, 0)": 5.62, "Γ": 5.75, "near k = (0.27, 0.5, −0.36)": 5.76, "near k = (0.36, 0, 0.39)": 5.84, "near k = (0.05, 0.5, −0.34)": 5.85}, "bowing_at_this_x_eV": 0.69, "end_members_gaps_in_this_structure_eV": {"InTaO4": 5.32, "ScTaO4": 5.84}, "mixing_energy_meV_per_atom": 2.2, "interaction_parameter_eV_per_shared_site": 0.058, "formation_energy_eV_per_atom": -2.927, "density_g_per_cm3": 7.77, "volume_Å3_per_atom": 11.94, "volume_above_vegards_law_percent": 0.0, "mean_nearest_neighbour_distances_Å": {"In–O": 2.17, "Sc–O": 2.13}}, "structure": {"cell": {"a": 4.832, "b": 5.761, "c": 5.148, "beta": 91.34}, "sites": [[{"In": 0.65, "Sc": 0.35}, "2e", 0, 0.1775, 0.25], ["Ta", "2f", 0.5, 0.675, 0.25], ["O", "4g", 0.2389, 0.1186, 0.5977], ["O", "4g", 0.2845, 0.3956, 0.0637]], "relaxed_in": "r²SCAN", "starting_structure": "one between the relaxed InTaO4 and ScTaO4, both begun in the structure of InTaO4, which is a measured one from the Crystallography Open Database"}, "ground_state": {"method": "r²SCAN", "program": "our DFT code", "energy_above_hull_meV_per_atom": 2}, "repeats": [{"of": "a random alloy's supercell", "report": ["VASP and our DFT code each calculated the alloy's cell and its end members' again in r²SCAN, with the atoms held. The cell had fewer k-points than for its values, whose error the two codes share.", "VASP's mixing energy is 0.1 meV per atom lower, and its forces on the cell differ by up to 0.10 eV/Å.", "On those k-points the cell's gap is 4.34 eV in VASP, and 4.35 in our DFT code. HSE06 wasn't repeated."], "run_times": {"this_calculation": ["Our DFT code, r²SCAN single point with band energies (120 atoms, 1 k-point, bands at 2 k-points): 22 s on 16 vCPUs (AMD EPYC).", "Our DFT code, r²SCAN single point with band energies, 2 runs (12 atoms, bands at 2 k-points): 18 s (300 k-points) and 19 s (256 k-points) on 4 vCPUs (AMD EPYC)."]}}], "notes_on_the_results": {"notes": ["The bowing is of the gap from near k = (0.33, 0, −0.26) to near k = (0.13, 0, 0.45), which is 5.32 eV in InTaO4 and 6.11 in ScTaO4.", "The structure is the supercell's average, in InTaO4's symmetry, and the atoms lie up to 0.06 Å from its sites. A learned potential took the relaxation's first steps, and DFT finished it.", "The formation energy is relative to tetragonal In, hcp Sc (ferromagnetic in r²SCAN, unlike the real metal; the moments lower that metal by about 40 meV per Sc atom), bcc Ta and O₂ molecules."]}, "run_times": {"this_property": ["Our DFT code, r²SCAN single point, 3 runs (12 atoms): from 5 s (48 k-points) to 14 s (72 k-points, spin-polarised) on 4 vCPUs (Intel Xeon), summing to 30 s.", "Our DFT code, r²SCAN relaxation (12 atoms, 72 k-points, 6 steps): 8 s on 4 vCPUs (Intel Xeon).", "Our DFT code, r²SCAN single point with band energies (12 atoms, 72 k-points, bands at 149 k-points): 15 s on 16 vCPUs (Intel Xeon).", "Our DFT code, r²SCAN single point with band energies, 2 runs (12 atoms, 72 k-points): 6 s (bands at 20 k-points) and 7 s (bands at 21 k-points) on 4 vCPUs (Intel Xeon).", "Our DFT code, r²SCAN+SOC single point with band energies (12 atoms, 48 k-points, bands at 16 k-points): 6 s on 16 vCPUs (AMD EPYC).", "The learned potential PET-MAD, first guess at the structure, which DFT may not use (12 atoms): 13 s on 4 vCPUs (AMD EPYC).", "Our DFT code, r²SCAN single point, 5 runs (12 atoms): from 8 s (80 k-points) to 12 s (300 k-points) on 4 vCPUs (AMD EPYC), summing to 46 s.", "Our DFT code, r²SCAN relaxation, 3 runs (12 atoms): from 7 s (48 k-points, 2 steps) to 12 s (72 k-points, 6 steps) on 4 vCPUs (AMD EPYC), summing to 29 s.", "Our DFT code, r²SCAN relaxation (120 atoms, 2×2×2 k-mesh, 5 steps): 79 s on 16 vCPUs (AMD EPYC).", "Our DFT code, r²SCAN single point with band energies, 2 runs: 7 s (12 atoms, 72 k-points, bands at 147 k-points) and 48 s (120 atoms, 1 k-point, bands at 8 k-points) on 16 vCPUs (AMD EPYC).", "Our DFT code, r²SCAN single point with band energies, 4 runs (12 atoms): from 6 s (10 k-points, bands at 8 k-points) to 10 s (72 k-points, bands at 39 k-points) on 4 vCPUs (AMD EPYC), summing to 32 s.", "The learned potential PET-MAD, relaxations of the shaken end members, with the choice of their supercell (120 atoms): 55 s on 4 vCPUs (AMD EPYC).", "Our DFT code, HSE06 single point with band energies, 4 runs (12 atoms, bands at 8 k-points): from 11 s (40 k-points) to 18 s (10 k-points) on 16 vCPUs (AMD EPYC), summing to 57 s.", "icet and the learned potential PET-MAD, search for a special quasirandom structure, and its relaxation to start DFT from (120 atoms): 46 s on 4 vCPUs (AMD EPYC).", "Our DFT code, r²SCAN+SOC single point with band energies, 2 runs (12 atoms, 10 k-points, bands at 8 k-points): 12 s each on 4 vCPUs (AMD EPYC).", "Our DFT code, HSE06 single point with unfolded bands (120 atoms, 1 k-point, bands at 8 k-points): 55 min on 16 vCPUs (AMD EPYC).", "Together these used 16 vCPU-hours.", "Of these, the runs added for a random alloy's supercell (methods run: r²SCAN, a learned potential, HSE06, r²SCAN+SOC) used 16 vCPU-hours.", "A calculation may also rest on runs that weren't added for it.", "Its runs, timed or not, include those on its pure end members."]}}